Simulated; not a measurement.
{"material": "amorphous La₀.₆Zn₀.₄O₁.₃ on GaN", "family": "amorphous insulators on GaN and silicon carbide", "design": {"channel": "GaN", "host": "La", "guest": "Zn", "share": 0.4, "nitrogen": 0}, "what": "one periodic stack of amorphous La₀.₆Zn₀.₄O₁.₃ and GaN(0001), with two interfaces", "formula": "Ga120La28Zn19H18N120O70", "method": "Quenched from the melt with the learned potential PET-MAD, and partly relaxed in r²SCAN with the channel's inner planes held. The barriers use this stack's line-up, HSE06 edges for the channel, and dielectric-dependent PBE0 edges for the vibrating glass. The channel is two mirrored halves, whose backs are capped with hydrogen and face each other across a gap.", "check_against_measurements": {"summary": "Barriers for holes were compared with 18 photoemission values from three groups, mostly of simple oxides on GaN. A change of insulator within one group's values was 0.63 eV off, against 1.03 eV for predicting no change, but among the metal oxides alone it was hardly better than predicting no change. Barriers for electrons failed the same check (1.6 eV off, no better than no change), and oxynitrides, the interface's own dipole and the other properties are unchecked.", "properties": {"barrier for holes": {"bar": "missed, with an error in a change of 0.63 eV, where 0.5 was allowed and predicting no change gives 1.03", "least_change_taken_as_resolved": "0.65 eV"}}, "failed": {"barrier for electrons": "an error in a change of 1.63 eV, against a bar of 0.50 and 1.60 for predicting no change"}}, "caveats": ["The hybrid's gaps of these glasses can miss those of real films by about 2 eV either way. Silica's is 9.9 eV against a measured 8.9 (Afanas'ev and Stesmans, 2000), and MgO's barriers on GaN are 2.3 eV for holes and 0.1 for electrons, against a measured 1.2 and 2.8 (Supardan and colleagues, 2019)."], "caution": "Some of these results are doubtful; see the notes after them.", "against_photoemission": "This very pair wasn't compared. In the check's La₂O₃ on GaN, the barrier for holes is 0.97 eV below one group's measured value. This design may miss by another amount.", "quench_ps": 14.4, "barriers_ev": {"electrons": 0.59, "holes": 0.801}, "r2scan_gap_at_one_k_point_ev": 1.948, "largest_force_left_ev_angstrom": 0.056, "structure_from_learned_potential": {"lattice_angstrom": [[9.567, 5.524, 0.0], [-9.567, 5.524, 0.0], [0.0, 0.0, 48.119]], "sites_fractional": [["Ga", 0.0022, 0.5079, 0.5846], ["Ga", 0.1783, 0.8367, 0.5861], ["Ga", 0.9987, 0.9931, 0.5856], ["Ga", 0.1622, 0.3363, 0.5862], ["Ga", 0.3549, 0.6751, 0.5826], ["Ga", 0.3332, 0.1721, 0.576], ["Ga", 0.4995, 0.4991, 0.5862], ["Ga", 0.6528, 0.8237, 0.5819], ["Ga", 0.5035, 0.0069, 0.5739], ["Ga", 0.6678, 0.3322, 0.5822], ["Ga", 0.8292, 0.6653, 0.5834], ["Ga", 0.8304, 0.1561, 0.583], ["N", 0.1806, 0.6716, 0.5715], ["N", 0.3349, 0.0051, 0.5689], ["N", 0.1626, 0.1675, 0.5711], ["N", 0.3323, 0.4971, 0.5711], ["N", 0.5022, 0.8434, 0.5656], ["N", 0.5019, 0.3355, 0.5691], ["N", 0.6615, 0.6619, 0.5695], ["N", 0.8309, 0.9884, 0.5701], ["N", 0.6723, 0.1695, 0.5681], ["N", 0.8324, 0.5004, 0.5697], ["N", 0.006, 0.8303, 0.5714], ["N", 0.9952, 0.3327, 0.5715], ["Ga", 0.1687, 0.6674, 0.5302], ["Ga", 0.3311, 0.9987, 0.5273], ["Ga", 0.1634, 0.1669, 0.5291], ["Ga", 0.3332, 0.4988, 0.53], ["Ga", 0.5002, 0.8325, 0.5263], ["Ga", 0.5022, 0.3362, 0.5284], ["Ga", 0.6661, 0.6654, 0.5292], ["Ga", 0.833, 0.9979, 0.5295], ["Ga", 0.6699, 0.1693, 0.5276], ["Ga", 0.8341, 0.5009, 0.5293], ["Ga", 0.0005, 0.8327, 0.5303], ["Ga", 0.9997, 0.3341, 0.5302], ["N", 0.0, 0.5, 0.5158], ["N", 0.1667, 0.8333, 0.5158], ["N", 0.0, 0.0, 0.5158], ["N", 0.1667, 0.3333, 0.5158], ["N", 0.3333, 0.6667, 0.5158], ["N", 0.3333, 0.1667, 0.5158], ["N", 0.5, 0.5, 0.5158], ["N", 0.6667, 0.8333, 0.5158], ["N", 0.5, 0.0, 0.5158], ["N", 0.6667, 0.3333, 0.5158], ["N", 0.8333, 0.6667, 0.5158], ["N", 0.8333, 0.1667, 0.5158], ["Ga", 0.0, 0.5, 0.4751], ["Ga", 0.1667, 0.8333, 0.4751], ["Ga", 0.0, 0.0, 0.4751], ["Ga", 0.1667, 0.3333, 0.4751], ["Ga", 0.3333, 0.6667, 0.4751], ["Ga", 0.3333, 0.1667, 0.4751], ["Ga", 0.5, 0.5, 0.4751], ["Ga", 0.6667, 0.8333, 0.4751], ["Ga", 0.5, 0.0, 0.4751], ["Ga", 0.6667, 0.3333, 0.4751], ["Ga", 0.8333, 0.6667, 0.4751], ["Ga", 0.8333, 0.1667, 0.4751], ["N", 0.1667, 0.6667, 0.4618], ["N", 0.3333, 1.0, 0.4618], ["N", 0.1667, 0.1667, 0.4618], ["N", 0.3333, 0.5, 0.4618], ["N", 0.5, 0.8333, 0.4618], ["N", 0.5, 0.3333, 0.4618], ["N", 0.6667, 0.6667, 0.4618], ["N", 0.8333, 1.0, 0.4618], ["N", 0.6667, 0.1667, 0.4618], ["N", 0.8333, 0.5, 0.4618], ["N", 0.0, 0.8333, 0.4618], ["N", 1.0, 0.3333, 0.4618], ["Ga", 0.1667, 0.6667, 0.4212], ["Ga", 0.3333, 1.0, 0.4212], ["Ga", 0.1667, 0.1667, 0.4212], ["Ga", 0.3333, 0.5, 0.4212], ["Ga", 0.5, 0.8333, 0.4212], ["Ga", 0.5, 0.3333, 0.4212], ["Ga", 0.6667, 0.6667, 0.4212], ["Ga", 0.8333, 1.0, 0.4212], ["Ga", 0.6667, 0.1667, 0.4212], ["Ga", 0.8333, 0.5, 0.4212], ["Ga", 0.0, 0.8333, 0.4212], ["Ga", 1.0, 0.3333, 0.4212], ["N", 0.0, 0.5, 0.4079], ["N", 0.1667, 0.8333, 0.4079], ["N", 0.0, 0.0, 0.4079], ["N", 0.1667, 0.3333, 0.4079], ["N", 0.3333, 0.6667, 0.4079], ["N", 0.3333, 0.1667, 0.4079], ["N", 0.5, 0.5, 0.4079], ["N", 0.6667, 0.8333, 0.4079], ["N", 0.5, 0.0, 0.4079], ["N", 0.6667, 0.3333, 0.4079], ["N", 0.8333, 0.6667, 0.4079], ["N", 0.8333, 0.1667, 0.4079], ["Ga", 0.0, 0.5, 0.3672], ["Ga", 0.1667, 0.8333, 0.3672], ["Ga", 0.0, 0.0, 0.3672], ["Ga", 0.1667, 0.3333, 0.3672], ["Ga", 0.3333, 0.6667, 0.3672], ["Ga", 0.3333, 0.1667, 0.3672], ["Ga", 0.5, 0.5, 0.3672], ["Ga", 0.6667, 0.8333, 0.3672], ["Ga", 0.5, 0.0, 0.3672], ["Ga", 0.6667, 0.3333, 0.3672], ["Ga", 0.8333, 0.6667, 0.3672], ["Ga", 0.8333, 0.1667, 0.3672], ["N", 0.1667, 0.6667, 0.3539], ["N", 0.3333, 1.0, 0.3539], ["N", 0.1667, 0.1667, 0.3539], ["N", 0.3333, 0.5, 0.3539], ["N", 0.5, 0.8333, 0.3539], ["N", 0.5, 0.3333, 0.3539], ["N", 0.6667, 0.6667, 0.3539], ["N", 0.8333, 1.0, 0.3539], ["N", 0.6667, 0.1667, 0.3539], ["N", 0.8333, 0.5, 0.3539], ["N", 0.0, 0.8333, 0.3539], ["N", 1.0, 0.3333, 0.3539], ["H", 0.3333, 1.0, 0.3327], ["H", 0.1667, 0.1667, 0.3327], ["H", 0.3333, 0.5, 0.3327], ["H", 0.5, 0.8333, 0.3327], ["H", 0.6667, 0.6667, 0.3327], ["H", 0.6667, 0.1667, 0.3327], ["H", 0.8333, 0.5, 0.3327], ["H", 0.0, 0.8333, 0.3327], ["H", 1.0, 0.3333, 0.3327], ["Ga", 0.0037, 0.5032, 0.9963], ["Ga", 0.1715, 0.8338, 0.0029], ["Ga", 0.0001, 0.9956, 0.0002], ["Ga", 0.1686, 0.329, 0.0002], ["Ga", 0.333, 0.6607, 0.0005], ["Ga", 0.3363, 0.1627, 0.9987], ["Ga", 0.4972, 0.4962, 0.9997], ["Ga", 0.6735, 0.8325, 0.0033], ["Ga", 0.4985, 0.9929, 0.0005], ["Ga", 0.6702, 0.3345, 0.9997], ["Ga", 0.8375, 0.6623, 0.0015], ["Ga", 0.8352, 0.1621, 0.9959], ["N", 0.1676, 0.663, 0.0135], ["N", 0.3385, 0.0016, 0.0143], ["N", 0.1686, 0.1614, 0.013], ["N", 0.3331, 0.4955, 0.0137], ["N", 0.502, 0.8283, 0.014], ["N", 0.5009, 0.3311, 0.0127], ["N", 0.6678, 0.6609, 0.0136], ["N", 0.8382, 0.0026, 0.0135], ["N", 0.669, 0.1639, 0.0114], ["N", 0.8378, 0.4967, 0.0132], ["N", 0.0006, 0.8311, 0.0142], ["N", 0.9993, 0.3321, 0.0108], ["Ga", 0.1661, 0.6649, 0.0539], ["Ga", 0.3346, 0.0013, 0.0544], ["Ga", 0.1674, 0.166, 0.0536], ["Ga", 0.3334, 0.4994, 0.0541], ["Ga", 0.4996, 0.8326, 0.0543], ["Ga", 0.5, 0.3328, 0.0535], ["Ga", 0.6665, 0.6651, 0.0543], ["Ga", 0.8349, 0.002, 0.054], ["Ga", 0.6677, 0.1664, 0.0529], ["Ga", 0.8346, 0.4992, 0.0538], ["Ga", 0.9999, 0.8334, 0.0545], ["Ga", 0.9993, 0.3334, 0.0524], ["N", 0.0, 0.5, 0.0673], ["N", 0.1667, 0.8333, 0.0673], ["N", 0.0, 0.0, 0.0673], ["N", 0.1667, 0.3333, 0.0673], ["N", 0.3333, 0.6667, 0.0673], ["N", 0.3333, 0.1667, 0.0673], ["N", 0.5, 0.5, 0.0673], ["N", 0.6667, 0.8333, 0.0673], ["N", 0.5, 0.0, 0.0673], ["N", 0.6667, 0.3333, 0.0673], ["N", 0.8333, 0.6667, 0.0673], ["N", 0.8333, 0.1667, 0.0673], ["Ga", 0.0, 0.5, 0.1079], ["Ga", 0.1667, 0.8333, 0.1079], ["Ga", 0.0, 0.0, 0.1079], ["Ga", 0.1667, 0.3333, 0.1079], ["Ga", 0.3333, 0.6667, 0.1079], ["Ga", 0.3333, 0.1667, 0.1079], ["Ga", 0.5, 0.5, 0.1079], ["Ga", 0.6667, 0.8333, 0.1079], ["Ga", 0.5, 0.0, 0.1079], ["Ga", 0.6667, 0.3333, 0.1079], ["Ga", 0.8333, 0.6667, 0.1079], ["Ga", 0.8333, 0.1667, 0.1079], ["N", 0.1667, 0.6667, 0.1213], ["N", 0.3333, 1.0, 0.1213], ["N", 0.1667, 0.1667, 0.1213], ["N", 0.3333, 0.5, 0.1213], ["N", 0.5, 0.8333, 0.1213], ["N", 0.5, 0.3333, 0.1213], ["N", 0.6667, 0.6667, 0.1213], ["N", 0.8333, 1.0, 0.1213], ["N", 0.6667, 0.1667, 0.1213], ["N", 0.8333, 0.5, 0.1213], ["N", 0.0, 0.8333, 0.1213], ["N", 1.0, 0.3333, 0.1213], ["Ga", 0.1667, 0.6667, 0.1619], ["Ga", 0.3333, 1.0, 0.1619], ["Ga", 0.1667, 0.1667, 0.1619], ["Ga", 0.3333, 0.5, 0.1619], ["Ga", 0.5, 0.8333, 0.1619], ["Ga", 0.5, 0.3333, 0.1619], ["Ga", 0.6667, 0.6667, 0.1619], ["Ga", 0.8333, 1.0, 0.1619], ["Ga", 0.6667, 0.1667, 0.1619], ["Ga", 0.8333, 0.5, 0.1619], ["Ga", 0.0, 0.8333, 0.1619], ["Ga", 1.0, 0.3333, 0.1619], ["N", 0.0, 0.5, 0.1752], ["N", 0.1667, 0.8333, 0.1752], ["N", 0.0, 0.0, 0.1752], ["N", 0.1667, 0.3333, 0.1752], ["N", 0.3333, 0.6667, 0.1752], ["N", 0.3333, 0.1667, 0.1752], ["N", 0.5, 0.5, 0.1752], ["N", 0.6667, 0.8333, 0.1752], ["N", 0.5, 0.0, 0.1752], ["N", 0.6667, 0.3333, 0.1752], ["N", 0.8333, 0.6667, 0.1752], ["N", 0.8333, 0.1667, 0.1752], ["Ga", 0.0, 0.5, 0.2159], ["Ga", 0.1667, 0.8333, 0.2159], ["Ga", 0.0, 0.0, 0.2159], ["Ga", 0.1667, 0.3333, 0.2159], ["Ga", 0.3333, 0.6667, 0.2159], ["Ga", 0.3333, 0.1667, 0.2159], ["Ga", 0.5, 0.5, 0.2159], ["Ga", 0.6667, 0.8333, 0.2159], ["Ga", 0.5, 0.0, 0.2159], ["Ga", 0.6667, 0.3333, 0.2159], ["Ga", 0.8333, 0.6667, 0.2159], ["Ga", 0.8333, 0.1667, 0.2159], ["N", 0.1667, 0.6667, 0.2292], ["N", 0.3333, 1.0, 0.2292], ["N", 0.1667, 0.1667, 0.2292], ["N", 0.3333, 0.5, 0.2292], ["N", 0.5, 0.8333, 0.2292], ["N", 0.5, 0.3333, 0.2292], ["N", 0.6667, 0.6667, 0.2292], ["N", 0.8333, 1.0, 0.2292], ["N", 0.6667, 0.1667, 0.2292], ["N", 0.8333, 0.5, 0.2292], ["N", 0.0, 0.8333, 0.2292], ["N", 1.0, 0.3333, 0.2292], ["H", 0.3333, 1.0, 0.2504], ["H", 0.1667, 0.1667, 0.2504], ["H", 0.3333, 0.5, 0.2504], ["H", 0.5, 0.8333, 0.2504], ["H", 0.6667, 0.6667, 0.2504], ["H", 0.6667, 0.1667, 0.2504], ["H", 0.8333, 0.5, 0.2504], ["H", 0.0, 0.8333, 0.2504], ["H", 1.0, 0.3333, 0.2504], ["O", 0.6908, 0.8314, 0.9646], ["O", 0.6619, 0.1942, 0.8554], ["O", 0.7013, 0.3557, 0.732], ["Zn", 0.7768, 0.2787, 0.7633], ["La", 0.6315, 0.1573, 0.9354], ["Zn", 0.5206, 0.8124, 0.9522], ["O", 0.9077, 0.5833, 0.6754], ["O", 0.8794, 0.1495, 0.8058], ["La", 0.3237, 0.4112, 0.658], ["O", 0.1433, 0.3347, 0.6243], ["O", 0.345, 0.4416, 0.738], ["O", 0.0535, 0.0051, 0.8512], ["La", 0.1395, 0.6107, 0.7809], ["La", 0.8333, 0.5341, 0.9185], ["O", 0.1326, 0.5758, 0.714], ["O", 0.6547, 0.716, 0.7573], ["O", 0.0041, 0.5586, 0.6205], ["La", 0.487, 0.5988, 0.896], ["Zn", 0.9676, 0.0948, 0.7742], ["O", 0.9978, 0.9846, 0.9609], ["O", 0.2143, 0.5665, 0.9037], ["Zn", 0.4968, 0.339, 0.9451], ["O", 0.3693, 0.1943, 0.7601], ["O", 0.4671, 0.4079, 0.8016], ["La", 0.3484, 0.0564, 0.6682], ["O", 0.9669, 0.4166, 0.7557], ["O", 0.6005, 0.9242, 0.8207], ["La", 0.8218, 0.9516, 0.9233], ["La", 0.4955, 0.3563, 0.7176], ["La", 0.6651, 0.1516, 0.7017], ["O", 0.4833, 0.4518, 0.623], ["O", 0.5491, 0.5251, 0.8546], ["O", 0.9993, 0.075, 0.7348], ["Zn", 0.1681, 0.1527, 0.9472], ["O", 0.4994, 0.7863, 0.7164], ["O", 0.8283, 0.1467, 0.9567], ["La", 0.2015, 0.9977, 0.8873], ["La", 0.0527, 0.4885, 0.6607], ["La", 0.6834, 0.4742, 0.6507], ["O", 0.5069, 0.7308, 0.6101], ["O", 0.0153, 0.5221, 0.9574], ["O", 0.4873, 0.9646, 0.9623], ["La", 0.4835, 0.6482, 0.8156], ["Zn", 0.7007, 0.136, 0.818], ["La", 0.1486, 0.6011, 0.8598], ["O", 0.8404, 0.2678, 0.667], ["O", 0.8381, 0.3193, 0.9108], ["O", 0.3226, 0.6267, 0.6647], ["O", 0.8455, 0.6627, 0.9625], ["Zn", 0.5266, 0.2226, 0.8787], ["O", 0.7434, 0.7063, 0.8141], ["O", 0.1807, 0.8495, 0.9654], ["O", 0.4056, 0.0182, 0.7157], ["Zn", 0.0152, 0.8258, 0.949], ["Zn", 0.6894, 0.1744, 0.6386], ["O", 0.4233, 0.6925, 0.8585], ["O", 0.5802, 0.3594, 0.9077], ["La", 0.8316, 0.9394, 0.831], ["O", 0.7191, 0.698, 0.9118], ["O", 0.0064, 0.6627, 0.813], ["O", 0.893, 0.5124, 0.8672], ["O", 0.9236, 0.7569, 0.7409], ["Zn", 0.849, 0.3062, 0.8711], ["Zn", 0.4637, 0.6356, 0.7463], ["O", 0.1216, 0.9121, 0.6875], ["La", 0.0995, 0.3269, 0.7298], ["Zn", 0.0142, 0.1461, 0.8736], ["Zn", 0.6759, 0.6575, 0.9514], ["La", 0.551, 0.8164, 0.6551], ["O", 0.5465, 0.8327, 0.9116], ["O", 0.6697, 0.3458, 0.9611], ["O", 0.3804, 0.6977, 0.7745], ["O", 0.3637, 0.1713, 0.854], ["La", 0.4638, 0.9256, 0.7556], ["Zn", 0.0613, 0.3171, 0.8172], ["Zn", 0.8294, 0.7616, 0.7765], ["O", 0.0106, 0.9931, 0.6235], ["O", 0.6407, 0.2926, 0.6191], ["O", 0.3402, 0.6603, 0.9621], ["La", 0.1579, 0.9773, 0.7344], ["O", 0.9838, 0.9418, 0.7909], ["O", 0.8022, 0.6689, 0.6209], ["O", 0.6144, 0.5764, 0.6907], ["O", 0.5378, 0.0127, 0.6592], ["O", 0.2453, 0.8487, 0.855], ["O", 0.2307, 0.8635, 0.772], ["O", 0.0558, 0.7778, 0.9117], ["O", 0.1301, 0.2842, 0.7813], ["La", 0.2597, 0.7685, 0.9325], ["O", 0.7677, 0.938, 0.6771], ["O", 0.8004, 0.0106, 0.8762], ["O", 0.173, 0.3154, 0.9623], ["O", 0.3096, 0.2326, 0.6867], ["O", 0.2001, 0.5219, 0.818], ["La", 0.7712, 0.5251, 0.8307], ["O", 0.5018, 0.502, 0.9605], ["Zn", 0.5196, 0.271, 0.785], ["La", 0.9534, 0.1241, 0.6537], ["La", 0.1513, 0.9109, 0.816], ["Zn", 0.3167, 0.6756, 0.7031], ["O", 0.7821, 0.0908, 0.6188], ["La", 0.0119, 0.7932, 0.6452], ["Zn", 0.4294, 0.3466, 0.8405], ["O", 0.3423, 0.1683, 0.9593], ["O", 0.4335, 0.0363, 0.9007], ["Zn", 0.3143, 0.3304, 0.7746], ["O", 0.0813, 0.1225, 0.9092], ["O", 0.5686, 0.2705, 0.6792], ["O", 0.1061, 0.3238, 0.6821], ["La", 0.0539, 0.3704, 0.9321], ["La", 0.5217, 0.9327, 0.8683], ["O", 0.6914, 0.0929, 0.748], ["La", 0.913, 0.5593, 0.7226], ["La", 0.7531, 0.8029, 0.7151], ["O", 0.0236, 0.3121, 0.8582], ["O", 0.6872, 0.293, 0.7981], ["O", 0.2239, 0.8841, 0.623]]}, "structure_after_r2scan": {"lattice_angstrom": [[9.567, 5.524, 0.0], [-9.567, 5.524, 0.0], [0.0, 0.0, 48.119]], "sites_fractional": [["Ga", 0.0022, 0.5108, 0.5848], ["Ga", 0.1764, 0.8379, 0.5863], ["Ga", 0.9979, 0.996, 0.5861], ["Ga", 0.1612, 0.3383, 0.5866], ["Ga", 0.3545, 0.6767, 0.583], ["Ga", 0.333, 0.1726, 0.5768], ["Ga", 0.4975, 0.4986, 0.586], ["Ga", 0.652, 0.8245, 0.5826], ["Ga", 0.503, 0.0071, 0.5747], ["Ga", 0.668, 0.3343, 0.5824], ["Ga", 0.828, 0.6668, 0.5837], ["Ga", 0.8301, 0.1589, 0.5836], ["N", 0.1805, 0.6739, 0.5715], ["N", 0.3343, 0.0055, 0.5689], ["N", 0.1629, 0.1694, 0.5713], ["N", 0.3316, 0.4989, 0.5711], ["N", 0.5023, 0.844, 0.5658], ["N", 0.5015, 0.336, 0.569], ["N", 0.6598, 0.6631, 0.5696], ["N", 0.8297, 0.9906, 0.5706], ["N", 0.6712, 0.1706, 0.5684], ["N", 0.8324, 0.5028, 0.5696], ["N", 0.0047, 0.8327, 0.5715], ["N", 0.9948, 0.335, 0.5715], ["Ga", 0.1689, 0.6677, 0.5304], ["Ga", 0.3312, 0.9989, 0.5277], ["Ga", 0.1634, 0.1672, 0.5295], ["Ga", 0.333, 0.4991, 0.5302], ["Ga", 0.5002, 0.8327, 0.5266], ["Ga", 0.5021, 0.3361, 0.5286], ["Ga", 0.6658, 0.6656, 0.5295], ["Ga", 0.8326, 0.9979, 0.5299], ["Ga", 0.6697, 0.1692, 0.528], ["Ga", 0.834, 0.5012, 0.5295], ["Ga", 0.0003, 0.833, 0.5306], ["Ga", 0.9996, 0.3344, 0.5305], ["N", 0.0, 0.5, 0.5158], ["N", 0.1667, 0.8333, 0.5158], ["N", 0.0, 0.0, 0.5158], ["N", 0.1667, 0.3333, 0.5158], ["N", 0.3333, 0.6667, 0.5158], ["N", 0.3333, 0.1667, 0.5158], ["N", 0.5, 0.5, 0.5158], ["N", 0.6667, 0.8333, 0.5158], ["N", 0.5, 0.0, 0.5158], ["N", 0.6667, 0.3333, 0.5158], ["N", 0.8333, 0.6667, 0.5158], ["N", 0.8333, 0.1667, 0.5158], ["Ga", 0.0, 0.5, 0.4751], ["Ga", 0.1667, 0.8333, 0.4751], ["Ga", 0.0, 0.0, 0.4751], ["Ga", 0.1667, 0.3333, 0.4751], ["Ga", 0.3333, 0.6667, 0.4751], ["Ga", 0.3333, 0.1667, 0.4751], ["Ga", 0.5, 0.5, 0.4751], ["Ga", 0.6667, 0.8333, 0.4751], ["Ga", 0.5, 0.0, 0.4751], ["Ga", 0.6667, 0.3333, 0.4751], ["Ga", 0.8333, 0.6667, 0.4751], ["Ga", 0.8333, 0.1667, 0.4751], ["N", 0.1667, 0.6667, 0.4618], ["N", 0.3333, 1.0, 0.4618], ["N", 0.1667, 0.1667, 0.4618], ["N", 0.3333, 0.5, 0.4618], ["N", 0.5, 0.8333, 0.4618], ["N", 0.5, 0.3333, 0.4618], ["N", 0.6667, 0.6667, 0.4618], ["N", 0.8333, 1.0, 0.4618], ["N", 0.6667, 0.1667, 0.4618], ["N", 0.8333, 0.5, 0.4618], ["N", 0.0, 0.8333, 0.4618], ["N", 1.0, 0.3333, 0.4618], ["Ga", 0.1667, 0.6667, 0.4212], ["Ga", 0.3333, 1.0, 0.4212], ["Ga", 0.1667, 0.1667, 0.4212], ["Ga", 0.3333, 0.5, 0.4212], ["Ga", 0.5, 0.8333, 0.4212], ["Ga", 0.5, 0.3333, 0.4212], ["Ga", 0.6667, 0.6667, 0.4212], ["Ga", 0.8333, 1.0, 0.4212], ["Ga", 0.6667, 0.1667, 0.4212], ["Ga", 0.8333, 0.5, 0.4212], ["Ga", 0.0, 0.8333, 0.4212], ["Ga", 1.0, 0.3333, 0.4212], ["N", 0.0, 0.5, 0.4079], ["N", 0.1667, 0.8333, 0.4079], ["N", 0.0, 0.0, 0.4079], ["N", 0.1667, 0.3333, 0.4079], ["N", 0.3333, 0.6667, 0.4079], ["N", 0.3333, 0.1667, 0.4079], ["N", 0.5, 0.5, 0.4079], ["N", 0.6667, 0.8333, 0.4079], ["N", 0.5, 0.0, 0.4079], ["N", 0.6667, 0.3333, 0.4079], ["N", 0.8333, 0.6667, 0.4079], ["N", 0.8333, 0.1667, 0.4079], ["Ga", 0.0, 0.5, 0.3672], ["Ga", 0.1667, 0.8333, 0.3672], ["Ga", 0.0, 0.0, 0.3672], ["Ga", 0.1667, 0.3333, 0.3672], ["Ga", 0.3333, 0.6667, 0.3672], ["Ga", 0.3333, 0.1667, 0.3672], ["Ga", 0.5, 0.5, 0.3672], ["Ga", 0.6667, 0.8333, 0.3672], ["Ga", 0.5, 0.0, 0.3672], ["Ga", 0.6667, 0.3333, 0.3672], ["Ga", 0.8333, 0.6667, 0.3672], ["Ga", 0.8333, 0.1667, 0.3672], ["N", 0.1667, 0.6667, 0.3539], ["N", 0.3333, 1.0, 0.3539], ["N", 0.1667, 0.1667, 0.3539], ["N", 0.3333, 0.5, 0.3539], ["N", 0.5, 0.8333, 0.3539], ["N", 0.5, 0.3333, 0.3539], ["N", 0.6667, 0.6667, 0.3539], ["N", 0.8333, 1.0, 0.3539], ["N", 0.6667, 0.1667, 0.3539], ["N", 0.8333, 0.5, 0.3539], ["N", 0.0, 0.8333, 0.3539], ["N", 1.0, 0.3333, 0.3539], ["H", 0.3333, 1.0, 0.3327], ["H", 0.1667, 0.1667, 0.3327], ["H", 0.3333, 0.5, 0.3327], ["H", 0.5, 0.8333, 0.3327], ["H", 0.6667, 0.6667, 0.3327], ["H", 0.6667, 0.1667, 0.3327], ["H", 0.8333, 0.5, 0.3327], ["H", 0.0, 0.8333, 0.3327], ["H", 1.0, 0.3333, 0.3327], ["Ga", 0.0024, 0.504, 0.9965], ["Ga", 0.1687, 0.8343, 0.0029], ["Ga", 0.9975, 0.9958, 0.0001], ["Ga", 0.1662, 0.3303, 0.0003], ["Ga", 0.3317, 0.6622, 0.0008], ["Ga", 0.3335, 0.1638, 0.999], ["Ga", 0.4953, 0.4967, 0.0001], ["Ga", 0.671, 0.8334, 0.0032], ["Ga", 0.4966, 0.9948, 0.0009], ["Ga", 0.6678, 0.3345, 0.9996], ["Ga", 0.8346, 0.6626, 0.0011], ["Ga", 0.8323, 0.1628, 0.9958], ["N", 0.1662, 0.6642, 0.0136], ["N", 0.3358, 0.0022, 0.0144], ["N", 0.166, 0.1621, 0.013], ["N", 0.3313, 0.4964, 0.0139], ["N", 0.5006, 0.83, 0.0142], ["N", 0.4993, 0.3317, 0.013], ["N", 0.6661, 0.6621, 0.0137], ["N", 0.8362, 0.0033, 0.0135], ["N", 0.6674, 0.165, 0.0118], ["N", 0.836, 0.4975, 0.013], ["N", 0.9978, 0.8312, 0.0142], ["N", 0.9971, 0.3327, 0.0111], ["Ga", 0.1658, 0.6651, 0.0538], ["Ga", 0.3343, 0.0013, 0.0543], ["Ga", 0.1669, 0.1661, 0.0536], ["Ga", 0.3331, 0.4995, 0.0541], ["Ga", 0.4995, 0.8329, 0.0543], ["Ga", 0.4998, 0.3329, 0.0535], ["Ga", 0.6664, 0.6654, 0.0542], ["Ga", 0.8347, 0.0022, 0.0539], ["Ga", 0.6677, 0.1667, 0.0529], ["Ga", 0.8344, 0.4994, 0.0535], ["Ga", 0.9993, 0.8334, 0.0543], ["Ga", 0.9987, 0.3334, 0.0524], ["N", 0.0, 0.5, 0.0673], ["N", 0.1667, 0.8333, 0.0673], ["N", 0.0, 0.0, 0.0673], ["N", 0.1667, 0.3333, 0.0673], ["N", 0.3333, 0.6667, 0.0673], ["N", 0.3333, 0.1667, 0.0673], ["N", 0.5, 0.5, 0.0673], ["N", 0.6667, 0.8333, 0.0673], ["N", 0.5, 0.0, 0.0673], ["N", 0.6667, 0.3333, 0.0673], ["N", 0.8333, 0.6667, 0.0673], ["N", 0.8333, 0.1667, 0.0673], ["Ga", 0.0, 0.5, 0.1079], ["Ga", 0.1667, 0.8333, 0.1079], ["Ga", 0.0, 0.0, 0.1079], ["Ga", 0.1667, 0.3333, 0.1079], ["Ga", 0.3333, 0.6667, 0.1079], ["Ga", 0.3333, 0.1667, 0.1079], ["Ga", 0.5, 0.5, 0.1079], ["Ga", 0.6667, 0.8333, 0.1079], ["Ga", 0.5, 0.0, 0.1079], ["Ga", 0.6667, 0.3333, 0.1079], ["Ga", 0.8333, 0.6667, 0.1079], ["Ga", 0.8333, 0.1667, 0.1079], ["N", 0.1667, 0.6667, 0.1213], ["N", 0.3333, 1.0, 0.1213], ["N", 0.1667, 0.1667, 0.1213], ["N", 0.3333, 0.5, 0.1213], ["N", 0.5, 0.8333, 0.1213], ["N", 0.5, 0.3333, 0.1213], ["N", 0.6667, 0.6667, 0.1213], ["N", 0.8333, 1.0, 0.1213], ["N", 0.6667, 0.1667, 0.1213], ["N", 0.8333, 0.5, 0.1213], ["N", 0.0, 0.8333, 0.1213], ["N", 1.0, 0.3333, 0.1213], ["Ga", 0.1667, 0.6667, 0.1619], ["Ga", 0.3333, 1.0, 0.1619], ["Ga", 0.1667, 0.1667, 0.1619], ["Ga", 0.3333, 0.5, 0.1619], ["Ga", 0.5, 0.8333, 0.1619], ["Ga", 0.5, 0.3333, 0.1619], ["Ga", 0.6667, 0.6667, 0.1619], ["Ga", 0.8333, 1.0, 0.1619], ["Ga", 0.6667, 0.1667, 0.1619], ["Ga", 0.8333, 0.5, 0.1619], ["Ga", 0.0, 0.8333, 0.1619], ["Ga", 1.0, 0.3333, 0.1619], ["N", 0.0, 0.5, 0.1752], ["N", 0.1667, 0.8333, 0.1752], ["N", 0.0, 0.0, 0.1752], ["N", 0.1667, 0.3333, 0.1752], ["N", 0.3333, 0.6667, 0.1752], ["N", 0.3333, 0.1667, 0.1752], ["N", 0.5, 0.5, 0.1752], ["N", 0.6667, 0.8333, 0.1752], ["N", 0.5, 0.0, 0.1752], ["N", 0.6667, 0.3333, 0.1752], ["N", 0.8333, 0.6667, 0.1752], ["N", 0.8333, 0.1667, 0.1752], ["Ga", 0.0, 0.5, 0.2159], ["Ga", 0.1667, 0.8333, 0.2159], ["Ga", 0.0, 0.0, 0.2159], ["Ga", 0.1667, 0.3333, 0.2159], ["Ga", 0.3333, 0.6667, 0.2159], ["Ga", 0.3333, 0.1667, 0.2159], ["Ga", 0.5, 0.5, 0.2159], ["Ga", 0.6667, 0.8333, 0.2159], ["Ga", 0.5, 0.0, 0.2159], ["Ga", 0.6667, 0.3333, 0.2159], ["Ga", 0.8333, 0.6667, 0.2159], ["Ga", 0.8333, 0.1667, 0.2159], ["N", 0.1667, 0.6667, 0.2292], ["N", 0.3333, 1.0, 0.2292], ["N", 0.1667, 0.1667, 0.2292], ["N", 0.3333, 0.5, 0.2292], ["N", 0.5, 0.8333, 0.2292], ["N", 0.5, 0.3333, 0.2292], ["N", 0.6667, 0.6667, 0.2292], ["N", 0.8333, 1.0, 0.2292], ["N", 0.6667, 0.1667, 0.2292], ["N", 0.8333, 0.5, 0.2292], ["N", 0.0, 0.8333, 0.2292], ["N", 1.0, 0.3333, 0.2292], ["H", 0.3333, 1.0, 0.2504], ["H", 0.1667, 0.1667, 0.2504], ["H", 0.3333, 0.5, 0.2504], ["H", 0.5, 0.8333, 0.2504], ["H", 0.6667, 0.6667, 0.2504], ["H", 0.6667, 0.1667, 0.2504], ["H", 0.8333, 0.5, 0.2504], ["H", 0.0, 0.8333, 0.2504], ["H", 1.0, 0.3333, 0.2504], ["O", 0.6844, 0.8324, 0.9646], ["O", 0.6471, 0.1948, 0.8559], ["O", 0.6869, 0.3668, 0.7332], ["Zn", 0.7615, 0.2888, 0.7641], ["La", 0.621, 0.1552, 0.9341], ["Zn", 0.5171, 0.8191, 0.9519], ["O", 0.8981, 0.5901, 0.6751], ["O", 0.8635, 0.1616, 0.8057], ["La", 0.3194, 0.4226, 0.6583], ["O", 0.1385, 0.3388, 0.6244], ["O", 0.3312, 0.4509, 0.7377], ["O", 0.0384, 0.0071, 0.8517], ["La", 0.1237, 0.6173, 0.7813], ["La", 0.8199, 0.5326, 0.918], ["O", 0.1185, 0.5829, 0.7141], ["O", 0.6396, 0.7328, 0.7588], ["O", 0.0057, 0.5686, 0.6202], ["La", 0.4761, 0.6056, 0.8952], ["Zn", 0.9529, 0.1071, 0.7741], ["O", 0.9926, 0.9846, 0.9609], ["O", 0.2032, 0.5647, 0.9035], ["Zn", 0.4897, 0.3395, 0.9452], ["O", 0.35, 0.2011, 0.7605], ["O", 0.4492, 0.4166, 0.8014], ["La", 0.3395, 0.0645, 0.6688], ["O", 0.951, 0.4254, 0.7558], ["O", 0.5858, 0.9324, 0.8207], ["La", 0.8148, 0.9533, 0.923], ["La", 0.4798, 0.3603, 0.718], ["La", 0.6543, 0.1594, 0.7026], ["O", 0.4747, 0.4501, 0.6227], ["O", 0.5347, 0.5246, 0.8549], ["O", 0.9843, 0.086, 0.7347], ["Zn", 0.1617, 0.1546, 0.9475], ["O", 0.4873, 0.7965, 0.7163], ["O", 0.8224, 0.1476, 0.9568], ["La", 0.1877, 0.9974, 0.8873], ["La", 0.043, 0.4932, 0.6611], ["La", 0.6743, 0.4798, 0.6513], ["O", 0.5052, 0.7357, 0.6111], ["O", 0.0156, 0.5231, 0.9577], ["O", 0.4834, 0.9694, 0.9628], ["La", 0.4715, 0.6554, 0.8148], ["Zn", 0.6824, 0.1433, 0.8178], ["La", 0.133, 0.6052, 0.8601], ["O", 0.8349, 0.2731, 0.669], ["O", 0.8301, 0.3216, 0.9107], ["O", 0.3125, 0.6345, 0.6653], ["O", 0.8374, 0.6625, 0.9623], ["Zn", 0.5105, 0.2267, 0.8782], ["O", 0.7299, 0.7174, 0.8148], ["O", 0.1714, 0.8481, 0.9657], ["O", 0.3932, 0.0297, 0.7157], ["Zn", 0.0076, 0.8254, 0.9484], ["Zn", 0.6888, 0.1827, 0.6395], ["O", 0.4122, 0.6975, 0.8582], ["O", 0.5719, 0.3608, 0.908], ["La", 0.8197, 0.9537, 0.8308], ["O", 0.7086, 0.7013, 0.9116], ["O", 0.9944, 0.6729, 0.8136], ["O", 0.8775, 0.5134, 0.8671], ["O", 0.909, 0.7648, 0.742], ["Zn", 0.8353, 0.3071, 0.8707], ["Zn", 0.4495, 0.6439, 0.7461], ["O", 0.1077, 0.9187, 0.6876], ["La", 0.0852, 0.3379, 0.73], ["Zn", 0.0069, 0.1507, 0.8736], ["Zn", 0.6673, 0.6587, 0.9511], ["La", 0.5411, 0.8253, 0.6562], ["O", 0.5357, 0.8422, 0.9114], ["O", 0.6619, 0.342, 0.9611], ["O", 0.3652, 0.704, 0.7747], ["O", 0.3487, 0.1722, 0.853], ["La", 0.4477, 0.931, 0.7557], ["Zn", 0.0463, 0.3259, 0.8174], ["Zn", 0.8159, 0.7731, 0.7773], ["O", 0.006, 0.9993, 0.624], ["O", 0.6438, 0.3021, 0.6194], ["O", 0.3391, 0.6653, 0.9627], ["La", 0.1426, 0.9874, 0.7345], ["O", 0.9712, 0.9558, 0.7911], ["O", 0.7985, 0.6737, 0.6209], ["O", 0.5993, 0.5804, 0.6908], ["O", 0.5315, 0.0232, 0.6595], ["O", 0.2356, 0.854, 0.8549], ["O", 0.217, 0.8725, 0.7719], ["O", 0.0467, 0.7761, 0.9113], ["O", 0.1149, 0.2973, 0.7811], ["La", 0.2475, 0.761, 0.9331], ["O", 0.7587, 0.9444, 0.6778], ["O", 0.794, 0.0177, 0.8769], ["O", 0.1655, 0.3172, 0.9625], ["O", 0.298, 0.2389, 0.6862], ["O", 0.1828, 0.5292, 0.8184], ["La", 0.7582, 0.5334, 0.8308], ["O", 0.4969, 0.5019, 0.9613], ["Zn", 0.503, 0.2801, 0.7849], ["La", 0.9501, 0.1294, 0.6551], ["La", 0.1391, 0.9206, 0.8158], ["Zn", 0.3031, 0.685, 0.7034], ["O", 0.7838, 0.1016, 0.6196], ["La", 0.0074, 0.7991, 0.6452], ["Zn", 0.4105, 0.3484, 0.8398], ["O", 0.3351, 0.1709, 0.96], ["O", 0.4187, 0.0427, 0.9008], ["Zn", 0.2978, 0.3395, 0.7742], ["O", 0.0744, 0.1291, 0.9096], ["O", 0.5597, 0.279, 0.6797], ["O", 0.101, 0.3328, 0.6822], ["La", 0.0433, 0.3655, 0.9314], ["La", 0.5008, 0.936, 0.8675], ["O", 0.6741, 0.1019, 0.7492], ["La", 0.8991, 0.5691, 0.7226], ["La", 0.7397, 0.8113, 0.7163], ["O", 0.0117, 0.3151, 0.8585], ["O", 0.6688, 0.3012, 0.799], ["O", 0.2205, 0.8916, 0.6228]]}, "definitions": "The barrier for holes is the channel's valence edge less the insulator's, and that for electrons is the insulator's conduction edge less the channel's. By our own rule, the glass's valence edge passes over one filled level for every 20 anions, which in oxides usually puts it 0.2 to 0.7 eV under the highest, and with nitrogen can put it further. Its conduction edge passes over up to as many empty levels that are spread over fewer than ten atoms.", "notes_on_the_results": {"known_limit": "Against 12 measured cases on GaN and SiC, ten of this method's conduction edges were within about 0.8 eV, as often high as low. MgO's was about 3 eV too low, and that of an oxide of Al and Ti 1.5 eV too high. So a change in the barrier for electrons between insulators was no better than predicting none. "}, "run_times": ["r²SCAN and HSE06 on the channel's crystal (4 atoms): 11 s on 16 vCPUs (Intel Xeon).", "melt, quench and vibrations of the glass with PET-MAD, 6 runs (108 atoms): 960 to 1,277 s each on 4 vCPUs (Intel Xeon).", "r²SCAN relaxation of the glass in the DFT code, 6 runs (108 atoms): 142 to 634 s each on 16 vCPUs (AMD EPYC).", "levels of the glass in the DFT code, once with HSE06 and twice with dielectric-dependent PBE0, 6 runs (108 atoms): 348 to 656 s each on 16 vCPUs (AMD EPYC, Intel Xeon).", "melt and quench of the insulator on the channel with PET-MAD, 10 runs (285 atoms): 551 to 1,093 s each on 16 vCPUs (Intel Xeon).", "r²SCAN relaxation of the stack in the DFT code, 10 runs (375 atoms): 330 to 702 s each on 16 vCPUs (AMD EPYC, Intel Xeon)."]}